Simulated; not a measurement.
{"formula": "Na2SrHgSb2", "space_group": "Pmc2_1", "property": "a calculation that gave no result", "of": {"calculation": "an absorption spectrum with spin–orbit coupling", "settings": {"gap": "HSE06", "wavelength": 589, "thickness": 500}}, "method": {"name": "an absorption spectrum with spin–orbit coupling, for the crystal as relaxed in r²SCAN+rVV10", "program": "dft"}, "notes": ["The remaining notes are on the crystal's structure and ground state.", "The ground state's two gaps alone don't show whether spin–orbit coupling has inverted the bands.", "With spin–orbit coupling a gap in r²SCAN+rVV10 is usually too narrow, unless the bands are inverted, so it needn't be nearer the real one than the gap without."], "caution": "The crystal's structure or ground state is in some doubt; see the notes after the results.", "structure": {"cell": {"a": 4.741, "b": 9.076, "c": 8.077}, "sites": [["Na", "2a", 0, 0.1682, 0], ["Na", "2b", 0.5, 0.076, 0.3272], ["Sr", "2a", 0, 0.4451, 0.3735], ["Hg", "2b", 0.5, 0.3129, 0.7137], ["Sb", "2a", 0, 0.1531, 0.6173], ["Sb", "2b", 0.5, 0.3713, 0.0902]], "relaxed_in": "r²SCAN+rVV10", "starting_structure": "a calculated one from the Alexandria database"}, "ground_state": {"method": "r²SCAN+rVV10", "program": "dft", "energy_above_hull_meV_per_atom": 0, "magnetic_order": "none"}, "notes_on_the_results": {"notes": ["With spin–orbit coupling r²SCAN's bands have no gap, against 0.13 eV without it, and a metal's spectrum with the coupling hasn't been set up here.", "The remaining notes are on the crystal's structure and ground state.", "In r²SCAN+rVV10, a gap as narrow as this crystal's is often half the real one, or less."]}, "run_times": {"this_calculation": ["r²SCAN single point, 2 runs (12 atoms): 18 s (45 k-points) and 49 s (108 k-points) on 4 vCPUs (Intel Xeon).", "r²SCAN single point with band energies (12 atoms, 72 k-points, bands at 87 k-points): 16 s on 16 vCPUs (AMD EPYC).", "r²SCAN single point with band energies, 2 runs (12 atoms, 72 k-points, bands at 4 k-points): 23 to 25 s each on 4 vCPUs (Intel Xeon).", "r²SCAN+SOC single point with band energies (12 atoms, 54 k-points, with a search for the band edges over many further k-points): 22 s on 16 vCPUs (AMD EPYC).", "Together these used 18 vCPU-minutes."]}}